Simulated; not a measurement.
{"formula": "(C2H5N4)(NO3)", "space_group": "Cc", "property": "Bader charges", "method": {"name": "r²SCAN+rVV10, with Bader's analysis of the density", "program": "our DFT code", "known_error": "In our tests on over 100 crystals, our DFT code's and VASP's mean charges of an element differed by 0.01 e in the median, and by about 0.3 e at most, in perchlorates, where our DFT code's match a calculation with all the electrons."}, "notes": ["Sites are numbered by element in the order of the structure's list, and are given only where an element's atoms differ by 0.05 e or more.", "A Bader charge is not an oxidation state: in a salt it's usually smaller, and in an alloy it also counts how the atoms share the space.", "Our own script averages the atoms' charges, and gives any maximum of the density on a bond between two like atoms of a non-metal or metalloid to those atoms.", "The remaining notes are on the crystal's structure and ground state.", "In a crystal of molecules, the gap in r²SCAN+rVV10 was typically 35 to 45% narrower than by G₀W₀ in our tests."], "structure": {"cell": {"a": 9.526, "b": 5.01, "c": 11.626, "beta": 97.23}, "sites": [["C", "4a", 0, 0.1442, 0], ["C", "4a", 0.1917, 0.1788, 0.9176], ["H", "4a", 0.05, 0.4863, 0.1042], ["H", "4a", 0.109, 0.2516, 0.315], ["H", "4a", 0.2683, 0.1394, 0.8591], ["H", "4a", 0.3981, 0.419, 0.5218], ["H", "4a", 0.4518, 0.3916, 0.7864], ["O", "4a", 0.3012, 0.3041, 0.2653], ["O", "4a", 0.3134, 0.0664, 0.6692], ["O", "4a", 0.4904, 0.212, 0.1876], ["N", "4a", 0.023, 0.185, 0.3512], ["N", "4a", 0.0708, 0.0338, 0.9196], ["N", "4a", 0.0776, 0.3461, 0.0437], ["N", "4a", 0.1982, 0.3705, 0.9943], ["N", "4a", 0.3667, 0.1476, 0.2069]], "relaxed_in": "r²SCAN+rVV10", "starting_structure": "a measured one from the Crystallography Open Database"}, "values": {"mean_charges_e": {"C": 1.1, "H": 0.39, "O": -0.58, "N": -0.48}, "charges_of_unlike_sites_e": {"H1": 0.58, "H2": 0.46, "H3": 0.2, "H4": 0.26, "H5": 0.46, "O1": -0.58, "O2": -0.55, "O3": -0.6, "N1": -0.7, "N2": -0.99, "N3": -0.89, "N4": -0.72, "N5": 0.87}, "mean_basin_volumes_Å3": {"C": 8.6, "H": 3.3, "O": 15.6, "N": 11.4}}, "ground_state": {"method": "r²SCAN+rVV10", "program": "our DFT code", "energy_above_hull_meV_per_atom": 498, "magnetic_order": "none"}, "notes_on_the_results": {"notes": ["The remaining notes are on the crystal's structure and ground state.", "Its volume ends 8% smaller than in the measured structure from which it began. The calculation leaves out thermal and zero-point expansion."]}, "run_times": {"this_property": ["Our DFT code, r²SCAN+rVV10 single point with Bader charges (30 atoms, 160 k-points): 19 s on 16 vCPUs (AMD EPYC)."]}}